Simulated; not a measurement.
{"formula": "Sr3Ru4Sn4", "space_group": "I-43m", "property": "plasma frequency and Fermi velocity", "method": {"name": "r²SCAN", "program": "The DFT code and BoltzTraP2 26.3.1", "known_error": "In our tests on 28 metals, its plasma frequencies missed the measured ones by 13% in the median and were mostly too high, most of all in the magnets Fe and FeSn, at 1.7 and 2.6 times the measured."}, "notes": ["BoltzTraP2 interpolated the bands from 220 irreducible k-points. The sums over the Fermi surface are at 300 K, without spin–orbit coupling. The plasma frequency is Drude's, unscreened. All electrons are taken to have one mean free path λ, which isn't calculated. Correlations that make electrons heavier are left out."], "values": {"plasma_frequency_eV": 2.1, "rms_fermi_velocity_1e5_m_per_s": 2.48, "resistivity_times_mean_free_path_1e-16_ohm_m2": 29.0}, "structure": {"cell": {"a": 8.117}, "sites": [["Sr", "6b", 0, 0.5, 0.5], ["Ru", "8c", 0.1184, 0.1184, 0.1184], ["Sn", "8c", 0.3044, 0.3044, 0.3044]], "relaxed_in": "r²SCAN", "starting_structure": "a calculated one from the Open Quantum Materials Database"}, "ground_state": {"method": "r²SCAN", "program": "dft", "energy_above_hull_meV_per_atom": 83, "magnetic_order": "none"}, "notes_on_the_results": {"notes": ["On their own k-mesh, these sums have 0.67 states per eV and atom at the Fermi level."]}, "run_times": {"this_property": ["r²SCAN single point with band energies, 2 runs (11 atoms, 6×6×6 k-mesh): 12 s (bands at 20 k-points) and 19 s (bands at 47 k-points) on 4 vCPUs (AMD EPYC).", "r²SCAN single point with band energies, 5 runs (11 atoms, 6×6×6 k-mesh): from 13 s (bands at 84 k-points) to 48 s (bands at 320 k-points) on 16 vCPUs (AMD EPYC), summing to 2.8 min.", "BoltzTraP2, band interpolation and Boltzmann transport, 4 runs (11 atoms): from 3 s (6 bands, 20 irreducible k-points) to 4 s (6 bands, 220 irreducible k-points) on 4 vCPUs (Intel Xeon), summing to 13 s.", "Together these used 47 vCPU-minutes."]}}